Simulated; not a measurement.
{"formula": "KBiMnCl6", "space_group": "P-31c", "property": "magnetic ordering temperature, exchange couplings and magnons", "method": {"name": "r²SCAN+U+rVV10 (U = 1.7 eV on Mn) fit to collinear orders' energies, with a classical Monte Carlo", "program": "The DFT code and UppASD 6.0.2", "known_error": "On oxides and fluorides with a U it was mostly too low, and came within a quarter of the measured ordering temperature for 7 of 9 in our first test but only 1 of 11 in a second, where it gave 0.1 to 2 times the measured one, and it was far too high for a ferromagnetic iodide."}, "notes": ["These values belong to the calculated collinear order, which may well not be the real one, and another order would have others.", "The couplings are from the energies of collinear orders, with the relaxed crystal held. 9 runs were made, in cells of up to 36 atoms. The k-meshes have 8 to 32 points.", "The model leaves out anisotropy, which can hold a collinear order against a small gain.", "The Curie–Weiss temperature is much rougher than an ordering temperature, and can have the wrong sign where couplings compete.", "A coupling's neighbours are the number of such pairs that an atom of its first site has, on average.", "With the same couplings, quantum spins S would have mean-field and Curie–Weiss temperatures (S + 1)/S times as large as these classical ones.", "With a U the couplings and magnons may still be too strong. Classical spins order too low, which can hide that in the temperature.", "The values leave out spin–orbit coupling.", "The remaining notes are on the crystal's structure and ground state.", "In our tests on five chlorides and bromides, the gap in r²SCAN with a U was up to 1.5 eV too narrow.", "With spin–orbit coupling a gap in r²SCAN+U+rVV10 is usually too narrow, so it needn't be nearer the real one than the gap without.", "r²SCAN+U+rVV10 can choose the wrong magnetic order, or give one to a crystal that really has none."], "caution": "Some of these results are doubtful; see the notes after them.", "values": {"curie_temperature_K": null, "mean_field_temperature_K": null, "curie_weiss_temperature_K": -1.2, "model_keeps_the_order": false, "magnon_bandwidth_meV": null, "mean_spins_with_what_they_induce_μB": {"Mn": 5.0}, "chief_couplings": [{"pair": "Mn–Mn", "distance_Å": 6.84, "neighbours": 6, "J_meV": -0.04}, {"pair": "Mn–Mn", "distance_Å": 7.63, "neighbours": 6, "J_meV": -0.01}]}, "structure": {"cell": {"a": 6.839, "c": 13.055}, "sites": [["K", "2b", 0, 0, 0], ["Bi", "2c", "1/3", "2/3", 0.25], ["Mn", "2d", "2/3", "1/3", 0.25], ["Cl", "12i", 0.0192, 0.3788, 0.6357]], "relaxed_in": "r²SCAN+U+rVV10 (U = 1.7 eV on Mn)", "starting_structure": "a calculated one from the Alexandria database"}, "ground_state": {"method": "r²SCAN+U+rVV10", "program": "dft", "energy_above_hull_meV_per_atom": 17, "magnetic_order": "ferromagnetic", "kind_of_order_is_decided_in_this_method": false}, "notes_on_the_results": {"notes": ["They are fitted to E = −Σ J e·e over pairs of unit vectors, so a positive J favours parallel spins. There are 2 couplings, out to 7.6 Å, which take in those of longer bonds. The fit misses the energies by 0.01 meV per spin, where those energies span 0.20 meV per spin. One of the orders lies 0.20 meV per spin below the calculated order.", "All of one atom's couplings add up to: Mn −0.31 meV.", "Cooled in UppASD, the model ends in a spiral with a period of about 9.9 Å, 0.22 meV per spin below this order. In that state the Mn–Mn pairs at 6.84 Å that are parallel in this order have a mean cosine of −0.47, and the Mn–Mn pairs at 7.63 Å that are parallel in this order have a mean cosine of −0.13.", "In a classical Monte Carlo (UppASD) the cooled state orders at 0.15 K, against 0.46 K in mean field. Since that state isn't the collinear order that was calculated, neither of its temperatures is given as a value.", "The remaining notes are on the crystal's structure and ground state.", "The magnetic order is undecided, since the lowest states are too close to rank with confidence.", "The gap depends on the order: in r²SCAN+U+rVV10 and on the same k-points, another state, with opposed spins and no net moment, has a gap that is 0.06 eV wider."]}, "run_times": {"this_property": ["r²SCAN+U+rVV10 single point, 2 runs (18 atoms, 32 k-points, spin-polarised): 15 to 16 s each on 4 vCPUs (AMD EPYC).", "r²SCAN+U+rVV10 single point, 7 runs (36 atoms, spin-polarised): from 12 s (16 k-points) to 33 s (12 k-points) on 16 vCPUs (Intel Xeon), summing to 2.4 min.", "UppASD, classical Heisenberg Monte Carlo temperature scan with the model's ground state (2 spins and 12 couplings per cell, supercells of some thousands of spins): 17 s on 16 vCPUs (Intel Xeon).", "Together these used 44 vCPU-minutes."]}}